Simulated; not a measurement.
{"series": "Wet etching by HF, with 3 further water molecules: In(OH)₂(H₂O) bound to a metal through O", "what_changes": "the group that leaves", "about": "These values are gathered from the members' own records, and the series may have further members that aren't given here. A pair of members is compared in the methods that have both. The methods disagree on it if two put it in opposite orders, each by more than any stated margin, and it's otherwise too close to tell if one is within that margin. Signs are counted likewise. A percentage is null where the mean size is within the margin. Agreement between methods doesn't show that they're right.", "quantities": [{"quantity": "the free-energy barrier at 25 °C, in kJ/mol, as the largest rise from the separate reactants, their complex or an intermediate", "methods_and_checks": ["Each cluster is a free molecule, whose name gives the bond that breaks after a dash, or as atoms 1 and 2 of its SMILES, and one step's rate isn't a film's etch rate. The functionals' values are def2-TZVPD single points by PySCF 2.15.1, in SMD water unless another continuum is named, on B3LYP-D4's structures, which a learned potential proposed, and with B3LYP-D4's vibrations. Any CCSD(T) is Psi4 1.11's DLPNO, with MP2's correction to the basis limit and ωB97M-V's solvation. The separate reactants are the cluster alone, and the etchant with its waters, each at 1 mol/L but for water, which is pure. Every method's barrier is along the path whose top is the lowest found by ωB97M-V, though it may start from a minimum beside that path, and every method's highest free energy is on that same path, which needn't be the lowest by the other methods. These calculations missed their check against measurements. ωB97M-V's barriers are 13 kJ/mol (17%) off on average for molecules in water, and order 49 of 53 clearly different pairs rightly, but its differences are about as far off as the measured ones are large. Against films' etch rates it's 27 kJ/mol (30%) off for Si, Ge and their compounds, and 44 (54%) too low for metals' oxides. It orders only 24 of 35 clear pairs of films rightly, and wrongly makes nitride faster than silica in dilute HF, and Ge slower than Si in H₂O₂.", "A metal starts with at most four neighbours here, fewer than it has in many solids, and so may react far more easily than its film. Its levels include its uptake of water, which is taken to be fast, so they aren't like for like with a nonmetal's. It can take up only the case's own few waters, which it shares with any second metal, so it may still have too few."], "members": [{"member": "In(OH)₂(H₂O)–OIn(OH)₂(H₂O)", "note": "Binding first. The cluster's form has OH(In) and OH(In)(In) in place of the named form's O(In)(In) and OH₂(In), since none was found that is clearly lower by ωB97M-V.", "ωB97M-V": 38.4, "PBE0-D3(BJ)": 38.4, "r²SCAN-D4": 33.6, "LC-ωPBE-D3(BJ)": 37.0, "ωB97M-V in C-PCM": 42.5}, {"member": "In(OH)₂(H₂O)–OGa(OH)₂(H₂O)", "note": "Binding first. The cluster's form has OH(Ga) and OH(Ga)(In) in place of the named form's O(Ga)(In) and OH₂(Ga), since none was found that is clearly lower by ωB97M-V.", "ωB97M-V": 42.0, "PBE0-D3(BJ)": 40.7, "r²SCAN-D4": 38.4, "LC-ωPBE-D3(BJ)": 39.3, "ωB97M-V in C-PCM": 53.2}, {"member": "In(OH)₂(H₂O)–OZn(OH)(H₂O)₂", "note": "Binding first. The cluster's form has OH(In) and OH(In)(Zn) in place of the named form's O(In)(Zn) and OH₂(In), since none was found that is clearly lower by ωB97M-V.", "ωB97M-V": 34.7, "r²SCAN-D4": 32.1, "LC-ωPBE-D3(BJ)": 37.8, "ωB97M-V in C-PCM": 26.8}, {"member": "In(OH)₂(H₂O)–OSn(OH)₃", "note": "Binding first. Its record lists a doubt.", "ωB97M-V": 47.2, "PBE0-D3(BJ)": 40.0, "r²SCAN-D4": 44.9, "LC-ωPBE-D3(BJ)": 43.7, "ωB97M-V in C-PCM": 44.1}]}, {"quantity": "the path's highest free energy above the separate reactants at 25 °C, in kJ/mol", "methods_and_checks": ["Each cluster is a free molecule, whose name gives the bond that breaks after a dash, or as atoms 1 and 2 of its SMILES, and one step's rate isn't a film's etch rate. The functionals' values are def2-TZVPD single points by PySCF 2.15.1, in SMD water unless another continuum is named, on B3LYP-D4's structures, which a learned potential proposed, and with B3LYP-D4's vibrations. Any CCSD(T) is Psi4 1.11's DLPNO, with MP2's correction to the basis limit and ωB97M-V's solvation. The separate reactants are the cluster alone, and the etchant with its waters, each at 1 mol/L but for water, which is pure. Every method's barrier is along the path whose top is the lowest found by ωB97M-V, though it may start from a minimum beside that path, and every method's highest free energy is on that same path, which needn't be the lowest by the other methods. These calculations missed their check against measurements. ωB97M-V's barriers are 13 kJ/mol (17%) off on average for molecules in water, and order 49 of 53 clearly different pairs rightly, but its differences are about as far off as the measured ones are large. Against films' etch rates it's 27 kJ/mol (30%) off for Si, Ge and their compounds, and 44 (54%) too low for metals' oxides. It orders only 24 of 35 clear pairs of films rightly, and wrongly makes nitride faster than silica in dilute HF, and Ge slower than Si in H₂O₂.", "A metal starts with at most four neighbours here, fewer than it has in many solids, and so may react far more easily than its film. Its levels include its uptake of water, which is taken to be fast, so they aren't like for like with a nonmetal's. It can take up only the case's own few waters, which it shares with any second metal, so it may still have too few."], "members": [{"member": "In(OH)₂(H₂O)–OIn(OH)₂(H₂O)", "ωB97M-V": -44.8, "PBE0-D3(BJ)": -20.4, "r²SCAN-D4": -52.5, "LC-ωPBE-D3(BJ)": -30.8, "ωB97M-V in C-PCM": -64.8}, {"member": "In(OH)₂(H₂O)–OGa(OH)₂(H₂O)", "ωB97M-V": -31.9, "PBE0-D3(BJ)": -17.3, "r²SCAN-D4": -38.4, "LC-ωPBE-D3(BJ)": -23.8, "ωB97M-V in C-PCM": -42.6}, {"member": "In(OH)₂(H₂O)–OZn(OH)(H₂O)₂", "ωB97M-V": -10.5, "r²SCAN-D4": -22.7, "LC-ωPBE-D3(BJ)": -3.0, "ωB97M-V in C-PCM": -29.2}, {"member": "In(OH)₂(H₂O)–OSn(OH)₃", "ωB97M-V": -74.0, "PBE0-D3(BJ)": -54.0, "r²SCAN-D4": -85.8, "LC-ωPBE-D3(BJ)": -66.8, "ωB97M-V in C-PCM": -84.5}]}, {"quantity": "the free energy of the whole reaction with the neutral reagent, between separate molecules with no explicit water at 25 °C, in kJ/mol", "methods_and_checks": ["Each cluster is a free molecule, whose name gives the bond that breaks after a dash, or as atoms 1 and 2 of its SMILES, and one step's rate isn't a film's etch rate. The functionals' values are def2-TZVPD single points by PySCF 2.15.1, in SMD water unless another continuum is named, on B3LYP-D4's structures, which a learned potential proposed, and with B3LYP-D4's vibrations. Any CCSD(T) is Psi4 1.11's DLPNO, with MP2's correction to the basis limit and ωB97M-V's solvation. The separate reactants are the cluster alone, and the etchant with its waters, each at 1 mol/L but for water, which is pure.", "Against eight measured equilibria, ωB97M-V's net reactions are 28 kJ/mol (109%) too favourable for the four in which HF replaces a borate's OH, and 6 (47%) off on average for the rest.", "Against the NBS tables (Wagman et al., J. Phys. Chem. Ref. Data 11, Suppl. 2, 1982), ωB97M-V in SMD hydrates a lone HF 14 kJ/mol (43%) too weakly, and a water 4 kJ/mol (16%) too strongly, which by itself makes the side with HF too high."], "members": [{"member": "In(OH)₂(H₂O)–OIn(OH)₂(H₂O)", "note": "The form of [OH][In]([OH])(<-[OH2])[O][In]([OH])([OH])<-[OH2] that is used has OH(In) and OH(In)(In) in place of the named form's O(In)(In) and OH₂(In), since none was found that is clearly lower by ωB97M-V.", "ωB97M-V": -11.5, "PBE0-D3(BJ)": -5.7, "r²SCAN-D4": -6.1, "LC-ωPBE-D3(BJ)": -12.0, "CCSD(T)": -9.9, "ωB97M-V in C-PCM": -0.2}, {"member": "In(OH)₂(H₂O)–OGa(OH)₂(H₂O)", "note": "The form of [OH][Ga]([OH])(<-[OH2])[O][In]([OH])([OH])<-[OH2] that is used has OH(Ga) and OH(Ga)(In) in place of the named form's O(Ga)(In) and OH₂(Ga), since none was found that is clearly lower by ωB97M-V.", "ωB97M-V": -8.8, "PBE0-D3(BJ)": -3.5, "r²SCAN-D4": -4.2, "LC-ωPBE-D3(BJ)": -9.8, "CCSD(T)": -8.9, "ωB97M-V in C-PCM": 1.9}, {"member": "In(OH)₂(H₂O)–OZn(OH)(H₂O)₂", "note": "The form of [OH][Zn](<-[OH2])(<-[OH2])[O][In]([OH])([OH])<-[OH2] that is used has OH(In) and OH(In)(Zn) in place of the named form's O(In)(Zn) and OH₂(In), since none was found that is clearly lower by ωB97M-V.", "ωB97M-V": 15.8, "PBE0-D3(BJ)": 24.1, "r²SCAN-D4": 21.6, "LC-ωPBE-D3(BJ)": 17.4, "CCSD(T)": 15.1, "ωB97M-V in C-PCM": 39.4}, {"member": "In(OH)₂(H₂O)–OSn(OH)₃", "ωB97M-V": -43.4, "PBE0-D3(BJ)": -39.4, "r²SCAN-D4": -41.5, "LC-ωPBE-D3(BJ)": -44.3, "CCSD(T)": -36.9, "ωB97M-V in C-PCM": -36.3}], "agreement": {"margin": 4.0, "all methods": {"on_each_member's_sign": {"agree": 2, "disagree": 0, "too_close_to_tell": 2}, "on_each_pair's_order": {"agree": 5, "disagree": 0, "too_close_to_tell": 1}}, "PBE0-D3(BJ) against ωB97M-V": {"on_each_member's_sign": {"agree": 3, "disagree": 0, "too_close_to_tell": 1}, "on_each_pair's_order": {"agree": 5, "disagree": 0, "too_close_to_tell": 1}, "mean_difference": 5.85, "mean_absolute_difference_as_percent_of_the_mean_size": 29.4, "mean_absolute_difference_in_changes_between_members_as_percent_of_their_mean_size": 7.4}, "r²SCAN-D4 against ωB97M-V": {"on_each_member's_sign": {"agree": 4, "disagree": 0}, "on_each_pair's_order": {"agree": 5, "disagree": 0, "too_close_to_tell": 1}, "mean_difference": 4.42, "mean_absolute_difference_as_percent_of_the_mean_size": 22.3, "mean_absolute_difference_in_changes_between_members_as_percent_of_their_mean_size": 6.9}, "LC-ωPBE-D3(BJ) against ωB97M-V": {"on_each_member's_sign": {"agree": 4, "disagree": 0}, "on_each_pair's_order": {"agree": 5, "disagree": 0, "too_close_to_tell": 1}, "mean_difference": -0.2, "mean_absolute_difference_as_percent_of_the_mean_size": 5.0, "mean_absolute_difference_in_changes_between_members_as_percent_of_their_mean_size": 4.5}, "CCSD(T) against ωB97M-V": {"on_each_member's_sign": {"agree": 4, "disagree": 0}, "on_each_pair's_order": {"agree": 5, "disagree": 0, "too_close_to_tell": 1}, "mean_difference": 1.82, "mean_absolute_difference_as_percent_of_the_mean_size": 11.2, "mean_absolute_difference_in_changes_between_members_as_percent_of_their_mean_size": 12.9}, "ωB97M-V in C-PCM against ωB97M-V": {"on_each_member's_sign": {"agree": 2, "disagree": 0, "too_close_to_tell": 2}, "on_each_pair's_order": {"agree": 5, "disagree": 0, "too_close_to_tell": 1}, "mean_difference": 13.2, "mean_absolute_difference_as_percent_of_the_mean_size": 66.3, "mean_absolute_difference_in_changes_between_members_as_percent_of_their_mean_size": 27.8}}}]}